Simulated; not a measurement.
{"step": "SiCl2CH2CHCH2* → SiClCH2CHCH2* + Cl*", "face": "NiSi(111)", "about": "Part of a network of reactions for the thermal atomic layer deposition of NiSi on itself. The slab was cut from the crystal at rev-vdW-DF2's lattice (a = 5.156, b = 3.364, c = 5.600 Å), and is 8.2 Å thick, with its lowest 57% of atoms held and Ni and Si outermost. In rev-vdW-DF2 it had the lowest surface energy, by only 1 to 3%, of 39 endings of 9 low-index faces that aren't polar, each in its smallest cell, at chemical potentials midway between those of the film's equilibria with its two neighbouring solids. In rev-vdW-DF2's tests of this slab with Cl, CO and an adatom, a finer k-mesh than the energies' moved an energy of adsorption by up to 0.01 eV (0.8%), a wider cell (where the site was the same) by 0.009 eV (0.7%), and more held layers by 0.03 eV (2.3%), where the percentages are of those energies' mean size.", "method": "Plane-wave PAW DFT in our DFT code. rev-vdW-DF2 made the structures and vibrations, from starts that learned potentials proposed, and r²SCAN+rVV10, optB88-vdW and RPBE are single points on those structures. optB88-vdW is close kin to rev-vdW-DF2, so their agreement shows little, and RPBE has no dispersion, so it binds large fragments too weakly. A star marks what is adsorbed. Each fragment is alone in its cell on a clean face, where a film that grows is crowded and rough. Energies are electronic, with no zero-point energy unless they say so. The slab is Ni42Si48, with its lowest 51 atoms held, in a cell of 1.16 nm² by 25 Å, with a dipole correction. Its k-mesh is 2×2 shifted for structures and 3×3 shifted for energies, which are extrapolated from a Gaussian smearing of 0.2 eV. Each energy had a search for lower electronic states. rev-vdW-DF2's also tested for a magnet, and the other methods have spin only where it found one. Wavenumbers are with the slab held still, so by the reduced mass the stretch of a bond to one of its atoms is too low, by up to about half where that atom is much the lighter. Reactants and products are each at their lowest found, and apart, from runs that aren't among those timed here. Atoms count as bonded within 1.22 times the sum of their covalent radii plus 0.1 Å, and hollows of different stacking aren't told apart.", "search": "The learned potential PET-MAD began 18 scans and 40 guesses with the bonds half made, and refined the lowest, which it also tried at 24 other places. Another learned potential climbed from 32 copies of the lowest tops. DFT tried 2 of the lowest paths, and a lower one may exist. Moves between sites and conformers are taken to be faster than the step. One calculator jumped between all these structures, which is the likely cause of any warning on its trajectory's energy.", "known_errors": ["Against 15 barriers of small molecules on Ru, Rh, Ir and NiAl, derived from measurements (three are those of functionals that match molecular beams, one of them RPBE), the mean absolute error was 0.41 eV (46% of the mean size) in rev-vdW-DF2, 0.50 (55%) in r²SCAN+rVV10, 0.35 (39%) in optB88-vdW and 0.16 (18%) in RPBE. On average rev-vdW-DF2 put the 7 from the gas 0.56 eV (77%) too low, the 5 splittings on the surface 0.29 eV (31%) too low and the 3 recombinations 0.28 eV (22%) too high. In rev-vdW-DF2, 29 differences between them of over 0.2 eV (0.87 on average) were 58% off, and 86% had the right sign. So rev-vdW-DF2 missed our pass mark (0.2 eV and 25%, with differences under 50% off and 85% right in sign). RPBE met it. Trends between faces are barely tested. No measured case had a halogen, a precursor or a large ligand, or was on Mo or a silicide.", "A random 162 steps were searched again on PET-MAD alone, about three times as hard and from another seed. In rev-vdW-DF2 its top was over 0.1 eV lower (about 14% of a typical barrier) in 24, and that much higher in 11. Only 10 of the lower ones were converged saddles that lead to the products, and those were at most 0.5 eV lower.", "As a test of the program alone, VASP made r²SCAN+rVV10 single points on the same structures for 1099 steps of smaller fragments without spin. Its barriers differed from our DFT code's by a mean 0.004 eV (0.6% of their mean size), and by at most 0.03."], "outcome": "The top is a saddle that was converged on DFT's forces, with a negative curvature along its mode. DFT relaxations from its two sides gave the structures before and after it. Those could stop at 0.05 eV/Å, so either may be a shelf and no true minimum.", "top_above_the_reactants_eV": {"rev-vdW-DF2": 0.16, "r²SCAN+rVV10": 0.12, "optB88-vdW": 0.19, "RPBE": 0.16, "range": "0.07 eV, 44% of their mean size (0.07 eV without RPBE)"}, "reaction_energy_eV": {"rev-vdW-DF2": -0.55, "r²SCAN+rVV10": -0.68, "optB88-vdW": -0.5, "RPBE": -0.58, "range": "0.18 eV, 31% of their mean size (0.18 eV without RPBE)", "signs": "agree"}, "rates": {"about": "By transition-state theory, at kT/h over the highest in free energy of the top and the two sides, with no tunnelling, diffusion or count of equivalent paths. Where two fragments meet, a constant is per site, and is to be multiplied by both coverages. The adsorbate's atoms vibrate harmonically on a rigid slab, with imaginary modes and those under 50 cm⁻¹ raised to that, which understates the entropy of what is loosely bound.", "°C": [200, 300, 400], "forward": {"rev-vdW-DF2_zero_point_change_to_the_top_eV": -0.02, "rev-vdW-DF2_prefactor_over_the_top_at_300_°C_per_s": "8.5e+12", "log10_rate_constant_per_s": {"rev-vdW-DF2": [11.5, 11.8, 12.0], "r²SCAN+rVV10": [11.9, 12.1, 12.3], "optB88-vdW": [11.2, 11.5, 11.7], "RPBE": [11.5, 11.8, 12.0], "range": [0.7, 0.6, 0.6], "range_without_RPBE": [0.7, 0.6, 0.6]}}, "backward": {"rev-vdW-DF2_zero_point_change_to_the_top_eV": -0.02, "rev-vdW-DF2_prefactor_over_the_top_at_300_°C_per_s": "7.9e+12", "log10_rate_constant_per_s": {"rev-vdW-DF2": [5.6, 6.9, 7.8], "r²SCAN+rVV10": [4.6, 6.0, 7.1], "optB88-vdW": [5.8, 7.0, 7.9], "RPBE": [5.2, 6.6, 7.5], "range": [1.2, 1.0, 0.8], "range_without_RPBE": [1.2, 1.0, 0.8]}}}, "in_rev-vdW-DF2": {"apart": {"SiCl2CH2CHCH2*": "C to 1 Si (×2); Si to 1 Ni", "SiClCH2CHCH2*": "C to 1 Si (×2); Si to 1 Ni and 2 Si", "Cl*": "Cl to 1 Si"}, "along_the_path": {"before": {"eV_against_the_top_on_the_structures_mesh": -0.11, "parting_Si9–Cl10_Å": 2.26, "bonded": "C to 1 Si (×2); Si to 1 Ni; Cl to 1 Si"}, "top": {"eV_against_the_top_on_the_structures_mesh": 0.0, "parting_Si9–Cl10_Å": 2.81, "bonded": "C to 1 Si (×2); Si to 1 Ni; Cl to 1 Si"}, "after": {"eV_against_the_top_on_the_structures_mesh": -0.52, "parting_Si9–Cl10_Å": 4.16, "bonded": "C to 1 Si (×2); Si to 2 Ni and 2 Si; Cl to 1 Si"}}, "at_the_top": {"bonds_to_the_slab_Å": {"C1–Si(s)": [1.92], "C4–Si(s)": [2.01], "Si9–Ni(s)": [2.14], "Cl10–Si(s)": [2.2]}, "own_bonds_Å": {"C1–C4": 1.54, "C4–C6": 1.55, "C6–Si9": 1.89, "Si9–Cl11": 2.08}, "bader_charge_e": -1.41, "bader_charges_e": {"C1": -0.63, "C4": -0.52, "C6": -0.68, "Si9": 1.77, "Cl10": -0.71, "Cl11": -0.74}, "work_function_eV": {"clean": 4.92, "with_it": 4.46}, "d_band_centre_of_the_bonded_atoms_when_clean_eV": -2.02, "largest_move_of_a_slab_atom_Å": 0.44, "wavenumbers_cm-1": "81i 50 64 87 106 131 144 180 267 276 349 364 433 523 580 658 718 730 882 988 1012 1028 1090 1147 1183 1250 1368 1384 2915 2923 2930 2978 2988", "structure_Å": "C1 0.00 0.00 1.78; H2 0.58 -0.59 2.51; H3 0.08 1.06 2.08; C4 -1.48 -0.44 1.74; H5 -1.55 -1.49 2.07; C6 -2.38 0.42 2.67; H7 -2.45 0.01 3.69; H8 -1.97 1.45 2.74; Si9 -4.07 0.64 1.85; Cl10 -4.83 3.33 2.17; Cl11 -5.55 0.00 3.15; Si(s) 0.84 -0.07 0.05; Si(s) -2.21 -0.59 -0.12; Ni(s) -3.95 0.92 -0.27; Si(s) -4.43 3.15 0.02"}}, "doubts": ["Some of these results are doubtful; see the notes after them."], "notes_on_the_results": {"doubts": ["SiClCH2CHCH2* moves an atom of the slab by 1.18 Å, so it doesn't simply lie on the face as that was cut."]}, "run_times": ["a search for a fragment's poses with the learned potential PET-MAD (101 atoms): 628 s on 16 vCPUs (AMD EPYC).", "a search for a step's saddles with the learned potential PET-MAD (101 atoms): 1,028 s on 16 vCPUs (AMD EPYC).", "rev-vdW-DF2 search for a saddle and its ends in our DFT code, with the learned potential PET-MAD choosing the steps (101 atoms): 649 s on 16 vCPUs (AMD EPYC).", "rev-vdW-DF2 relaxation of a slab in our DFT code (90 atoms): 40 s on 16 vCPUs (AMD EPYC).", "rev-vdW-DF2 single point on a slab in our DFT code, with a search for lower electronic states, 3 runs (90 to 101 atoms): 27 to 344 s each on 16 vCPUs (AMD EPYC).", "r²SCAN+rVV10 single point on a slab in our DFT code, with a search for lower electronic states, 2 runs (90 to 101 atoms): 126 to 192 s each on 16 vCPUs (AMD EPYC).", "optB88-vdW single point on a slab in our DFT code, with a search for lower electronic states, 2 runs (90 to 101 atoms): 44 to 66 s each on 16 vCPUs (AMD EPYC).", "RPBE single point on a slab in our DFT code, with a search for lower electronic states, 2 runs (90 to 101 atoms): 29 to 68 s each on 16 vCPUs (AMD EPYC).", "searches for saddles and their ends with a learned potential, and not DFT (101 atoms): 17 s on one shared H100.", "rev-vdW-DF2 force constants of an adsorbate by finite differences in our DFT code, 2 runs (101 atoms): 594 to 611 s each on 16 vCPUs (AMD EPYC)."]}